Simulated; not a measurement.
{"formula": "WSi2", "space_group": "P6_222", "property": "lattice thermal conductivity", "of": {"temperature_K": 300}, "method": {"name": "the phonons' Boltzmann equation with three-phonon, four-phonon and isotope scattering, and wave-like tunnelling between branches, on forces from r²SCAN", "program": "The DFT code, phono3py 4.13 and FourPhonon 1.3, with our own scripts for the force constants", "known_error": "In our test of r²SCAN near 300 K on 44 crystals that are bonded in three dimensions, it lay typically 13% above single crystals' measured values and 50% above polycrystals', and one in ten was off by a factor of 2."}, "notes": ["The conductivity is a mean over directions, for the perfect lattice as it is at 0 K, whether or not that survives to this temperature.", "The force constants were fitted to the forces in 100 randomly displaced supercells, without the long-range forces of Born charges, for which the crystal's gap in r²SCAN is too narrow.", "The strongest bonds set the cubic forces' share, which says little of a loosely held atom.", "The carriers' medians are weighted by the heat that each mode carries, and that of the free path needn't be the product of the other two. These medians follow whichever modes still carry the heat, so more scattering can raise them.", "Branches are counted from the lowest at each wavevector.", "The phonons' mesh has 1,089 wavevectors, and a listed mode's share of the heat is that of all its equivalent wavevectors together. The modes nearest Γ also stand for the longer waves that the mesh misses, so their shares, and those of the lowest frequencies, depend on the mesh.", "Tunnelling between branches is in the conductivity, and is left out of the shares of the heat and of the medians. Tunnelling isn't calculated again for any figure in grains, with one isotope or without four-phonon scattering.", "The grains' walls are taken to scatter every phonon.", "Wavevectors q are in the reciprocal axes of the conventional cell.", "The values leave out spin–orbit coupling.", "The remaining notes are on the crystal's structure and ground state.", "A real form can lie above another if it is made at high pressure or temperature. DFT can also misrank two forms, as r²SCAN puts rutile above anatase, and hcp Co above bcc.", "In an intermetallic compound, boride, carbide or silicide of a transition metal, the gap in r²SCAN can be too wide as well as too narrow."], "values": {"conductivity_W_per_m_K": 14, "conductivity_by_axis_W_per_m_K": {"a": 13, "b": 13, "c": 18}, "isotopically_pure_conductivity_W_per_m_K": 15, "conductivity_in_100_nm_grains_W_per_m_K": 8.2, "lattice_thermal_diffusivity_mm2_per_s": 5.4, "isochoric_heat_capacity_MJ_per_m3_K": 2.65, "heat_carriers": {"median_free_path_nm": 73, "median_speed_km_per_s": 3.7, "median_lifetime_ps": 17, "percent_of_heat_capacity_that_carries_half_the_heat": 1.0}, "frequency_below_which_heat_is_carried_cm-1": {"50%": 85, "90%": 193}, "percent_of_heat_by_frequency_cm-1": {"0 to 50": 17, "50 to 100": 40, "100 to 150": 23, "150 to 200": 9, "200 to 250": 2, "250 to 300": 2, "300 to 350": 3, "over 350": 3}, "percent_of_heat_by_branch": {"1": 20, "2": 23, "3": 28, "4": 7, "5": 8, "6": 2, "7 to 27": 12}, "modes_that_carry_the_most_heat": [{"branch": 3, "at": "q = (1/11, 0, 1/9)", "equivalent_wavevectors": 12, "frequency_cm-1": 62, "speed_km_per_s": 6.2, "lifetime_ps": 39, "percent_of_heat": 6.3}, {"branch": 3, "at": "q = (1/11, 0, 0)", "equivalent_wavevectors": 6, "frequency_cm-1": 50, "speed_km_per_s": 6.3, "lifetime_ps": 41, "percent_of_heat": 4.4}, {"branch": 1, "at": "q = (1/11, 0, 0)", "equivalent_wavevectors": 6, "frequency_cm-1": 30, "speed_km_per_s": 3.9, "lifetime_ps": 92, "percent_of_heat": 3.6}, {"branch": 2, "at": "q = (1/11, 0, 1/9)", "equivalent_wavevectors": 12, "frequency_cm-1": 40, "speed_km_per_s": 4.1, "lifetime_ps": 43, "percent_of_heat": 3.1}, {"branch": 2, "at": "q = (1/11, 0, 0)", "equivalent_wavevectors": 6, "frequency_cm-1": 33, "speed_km_per_s": 4.3, "lifetime_ps": 53, "percent_of_heat": 2.5}, {"branch": 1, "at": "q = (1/11, 0, 1/9)", "equivalent_wavevectors": 12, "frequency_cm-1": 36, "speed_km_per_s": 3.7, "lifetime_ps": 42, "percent_of_heat": 2.4}, {"branch": 3, "at": "q = (1/11, 0, 2/9)", "equivalent_wavevectors": 12, "frequency_cm-1": 85, "speed_km_per_s": 5.8, "lifetime_ps": 21, "percent_of_heat": 2.4}, {"branch": 3, "at": "q = (1/11, 1/11, 1/9)", "equivalent_wavevectors": 12, "frequency_cm-1": 91, "speed_km_per_s": 5.6, "lifetime_ps": 19, "percent_of_heat": 2.0}], "heat_capacity_weighted_anharmonic_linewidth_percent_of_frequency": 0.72, "cubic_forces_at_classical_thermal_displacements_percent_of_harmonic": 11, "four_phonon_percent_of_heat_carrying_phonons_scattering": 2, "tunnelling_percent_of_conductivity": 2}, "measured": ["Measured on WSi2 (I4/mmm): thermal conductivity 46 W/(m K) (298 K).", "Measured on WSi2 (I4/mmm): thermal conductivity 47.7 W/(m K) (293 K).", "Measured on WSi2 (tetragonal, I4/mmm): thermal conductivity 0.48 W/(cm K).", "Measured on WSi2 (tetragonal, I4/mmm): thermal conductivity 45 W/(m K)."], "structure": {"cell": {"a": 4.58, "c": 6.609}, "sites": [["W", "3c", 0.5, 0, 0], ["Si", "6i", 0.1636, 0.3272, 0]], "relaxed_in": "r²SCAN", "starting_structure": "a calculated one from the Materials Project"}, "ground_state": {"method": "r²SCAN", "program": "dft", "energy_above_hull_meV_per_atom": 72, "magnetic_order": "none"}, "notes_on_the_results": {"notes": ["The conductivity would be 2% higher without four-phonon scattering, and 1% lower in the relaxation-time approximation.", "Our own correction for the longest sound waves, which phono3py's mesh samples poorly, gives 11% of the conductivity.", "A separate calculation of its harmonic spectrum, by frozen waves, found no imaginary mode at its own wavevectors.", "The remaining notes are on the crystal's structure and ground state.", "The crystal lies 72 meV per atom above another structure of this formula, a measured one (COD 1532195) in space group I4/mmm."]}, "run_times": {"this_property": ["Drawing of randomly displaced supercells: 1 s on 4 vCPUs (AMD EPYC).", "r²SCAN single point, 100 runs: from 7 s (36 atoms, 3×3×3 k-mesh) to 46 s (45 atoms, 96 k-points) on 16 vCPUs, summing to 26 min.", "r²SCAN single point, 4 runs (27 atoms, 3×3×3 k-mesh): 17 to 18 s each on 4 vCPUs (AMD EPYC), summing to 70 s.", "phono3py and FourPhonon, phonon Boltzmann transport with three-phonon scattering and randomly sampled four-phonon processes, after a fit of force constants to given forces (9 atoms, 1,089 three-phonon q-points): 2.0 min on 16 vCPUs (AMD EPYC).", "Together these used 7.6 vCPU-hours."]}}